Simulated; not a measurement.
{"formula": "Ti3V3Ir2", "space_group": "R32", "property": "orbital make-up of the electronic states", "method": {"name": "r²SCAN, with Löwdin's projections of the states", "program": "our DFT code", "known_error": "In our tests on 61 crystals, our DFT code and VASP agreed within 0.05 eV on a centre and 1 point on a share nine times in ten, but another choice of orbitals often changes a share by 10 to 60% of itself, and typically moves a centre by 0.1 eV, or by 0.3 for an early metal's d and 0.7 for a metal's p."}, "notes": ["Our DFT code projects the states on free atoms' orbitals, made orthogonal by Löwdin's method, and our own script averages over energy, so counts and shares are approximate.", "A shell's centre is the mean energy of the middle 80% of its filled states, over all its element's atoms, and its marks are the means around their 10% and 90% points. Its count includes its share of the bonds, so a formally empty shell has one too.", "Energies are from the Fermi level, and states are counted down to −12 eV, or −17 for Ti 3d and V 3d. A shell may have gaps between its marks, so its centre is a mean and needn't be a level. Weight in a distant band can pull a mark far out, and the centre too.", "Densities of states are of both spins, and are converged to about 5%, except beside narrow peaks and in dips. Those at the Fermi level are averaged over about 0.1 eV, so beside a steep edge they take in its tail.", "The rest of the states lies in shells that aren't named, such as most elements' outer s, or in no orbital, as between the atoms. Most metals' empty p shells aren't projected on, so their neighbours' counts and shares take in part of that weight.", "These states are calculated without spin–orbit coupling, which would split Ir 5d."], "caution": "The crystal's structure or ground state is in some doubt; see the notes after the results.", "structure": {"cell": {"a": 6.913, "c": 8.427}, "sites": [["Ti", "9d", 0.7511, 0, 0], ["V", "9e", 0.2498, 0, 0.5], ["Ir", "6c", 0, 0, 0.2533]], "relaxed_in": "r²SCAN", "starting_structure": "a calculated one from the Open Quantum Materials Database"}, "values": {"filled_shells": {"Ti 3d": {"electrons_per_atom": 3.0, "centre_eV": -1.76, "lower_mark_eV": -4.3, "upper_mark_eV": -0.4}, "V 3d": {"electrons_per_atom": 3.9, "centre_eV": -1.61, "lower_mark_eV": -4.1, "upper_mark_eV": -0.4}, "Ir 5d": {"electrons_per_atom": 7.9, "centre_eV": -3.51, "lower_mark_eV": -4.4, "upper_mark_eV": -1.9}}, "states_at_the_fermi_level_per_eV_per_atom": 0.75, "mean_states_per_eV_per_atom_in_ranges_from_the_fermi_level": {"−1.5 to 0 eV": 1.35, "−0.3 to 0 eV": 0.77, "0 to 0.3 eV": 0.74, "0 to 1.5 eV": 0.99}, "shares_at_the_fermi_level_percent": {"V 3d": 45, "Ti 3d": 34, "Ir 5d": 10, "the rest": 11}, "states_at_the_fermi_level_per_eV_per_atom_of_its_element": {"Ti 3d": 0.68, "V 3d": 0.9, "Ir 5d": 0.3}}, "ground_state": {"method": "r²SCAN", "program": "our DFT code", "energy_above_hull_meV_per_atom": 58, "magnetic_order": "antiferromagnetic"}, "notes_on_the_results": {"notes": ["Within 1.5 eV of the Fermi level the density of states, per eV and atom and averaged over about 0.1 eV, is highest (1.90) at −1.20 eV. It stays above half of that from −1.43 to −0.33 eV. Within 1.5 eV of the Fermi level it is lowest (0.62) at the lower end of that range.", "The remaining notes are on the crystal's structure and ground state.", "Only some starts reach its moments, and DFT often gives such a metal moments that the real one lacks, so this one's may not be real."]}, "run_times": {"this_property": ["Our DFT code, r²SCAN single point with density of states (16 atoms, 7×7×7 k-mesh, 12×12×12 k-mesh for the density of states, spin-polarised): 1.9 min on 16 vCPUs (AMD EPYC)."]}}